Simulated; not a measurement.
{"material": "amorphous Si₇₂P₂₈ oxide", "family": "silicate glasses and oxynitrides", "design": {"base": "Si", "second": "P", "second_percent": 28, "third": null, "third_percent": 0, "fourth": null, "fourth_percent": 0, "nitrogen": 0}, "nominal_atomic_percent": {"O": 68.15, "P": 8.92, "Si": 22.93}, "method": "One cell of this glass, which learned potentials quenched from the melt and DFT then relaxed. One cell's values scatter about the glass's. Springs kept the hot anions from pairing. So fast a quench leaves more disorder than a real glass has, and the composition may really crystallise or unmix. VASP then calculated the cells in r²SCAN+rVV10 at one k-point, without spin. A cell counts as relaxed if no force is over 0.15 eV/Å. A learned potential proposes how the ions follow a strain or a field, and directions in which it slides are pinned. That can leave one cell's modulus a fifth too high. The moduli are Voigt's averages, an upper bound. Neighbours are counted within 1.32 times the cation's usual distance to its three nearest anions, and their means are over the cations. The mean bond length averages each kind of bond's median. The formation energy is from the elements' crystals and molecules, whose runs had their own cutoff and k-meshes, with no correction. The electrons' responses are plain r²SCAN's. The spectrum is of independent electrons on a finer mesh, with the empty bands raised by HSE06's shift. Tauc's line is fitted where α is 30,000 to 200,000 per cm, and no gap is given where it ends well below the cells' lowest transitions. The index is at 633 nm, from ε∞ in a finite field, with that spectrum's dispersion.", "check_against_measurements": {"summary": "Against measurements on dense films and bulk glasses of oxides and oxynitrides, this method's mean error, and its root-mean-square error in a change, were: density 1% low and 5% (45 cases); Young's modulus 18% low and 21% (29 cases); index 1% high and 3% (34 cases); dielectric constant κ 3% low and 37% (76 cases); Tauc gap 13% low and 23% (31 cases, and 1 with no value). Over amorphous materials of all sorts, they were 1% high and 2% for 50 bond lengths, and 1% high and 13% for 53 coordination numbers. No formation energy or thermal conductivity was compared.", "properties": {"density": {"bar": "met", "least_change_taken_as_resolved": "12%"}, "Young's modulus": {"bar": "missed, with an error in a change of 21% (23% among films), against a bar of 11% and 64% for predicting no change", "least_change_taken_as_resolved": "26%"}, "refractive index": {"bar": "missed, with an error in a change of 4.1% among films, against a bar of 3.5% and 19% for predicting no change", "least_change_taken_as_resolved": "7%"}, "dielectric constant κ": {"bar": "missed, with an error in a change of 37% (45% among films), against a bar of 15% and 90% for predicting no change", "least_change_taken_as_resolved": "57%"}, "Tauc gap": {"bar": "missed, with an error in a change of 23%, against a bar of 9% and 39% for predicting no change", "least_change_taken_as_resolved": "26%"}, "mean bond length": {"bar": "missed, with an error in a change of 2.7% among films, against a bar of 2% and 22% for predicting no change", "least_change_taken_as_resolved": "4%"}, "mean coordination number": {"bar": "missed, with an error in a change of 13% (15% among films), against a bar of 10% and 69% for predicting no change", "least_change_taken_as_resolved": "17%"}}}, "atoms_in_the_cell": {"O": 71, "P": 10, "Si": 23}, "density_g_per_cm3": 2.338, "youngs_modulus_gpa": 64.231, "mean_coordination": 4.0, "mean_bond_length_angstrom": 1.598, "formation_energy_ev_per_atom": -2.746, "static_dielectric_constant": 4.257, "refractive_index": 1.487, "tauc_gap_ev": 7.913, "bulk_modulus_gpa": 41.266, "shear_modulus_gpa": 25.887, "electronic_dielectric_constant": 2.186, "hse06_gap_between_levels_at_gamma_ev": 5.182, "failures": [], "structure_from_the_learned_potential": {"cubic_cell_side_angstrom": 11.411, "positions_angstrom": {"O": [[0.435, 3.329, 6.942], [1.085, 8.748, 10.811], [10.378, 5.626, 4.105], [6.706, 3.677, 2.039], [3.063, 6.905, 4.659], [8.964, 3.635, 3.237], [4.469, 4.036, 0.793], [6.257, 9.34, 0.29], [10.773, 6.886, 6.135], [2.449, 4.943, 6.231], [3.884, 9.476, 4.772], [2.786, 2.341, 6.677], [1.593, 8.808, 2.686], [4.308, 4.557, 4.418], [11.133, 9.91, 1.39], [11.257, 10.953, 10.351], [9.401, 2.809, 8.04], [1.948, 11.048, 0.496], [3.816, 8.427, 0.46], [5.183, 2.674, 6.115], [10.147, 6.458, 10.864], [6.822, 7.399, 7.615], [11.084, 9.52, 6.424], [11.248, 4.245, 2.066], [1.79, 6.391, 9.899], [2.681, 8.587, 8.746], [9.626, 4.694, 6.273], [11.12, 7.466, 1.642], [2.426, 4.119, 8.607], [7.85, 10.673, 2.711], [0.16, 0.301, 7.81], [1.719, 4.771, 3.779], [8.671, 8.244, 0.802], [8.644, 1.575, 10.249], [4.199, 0.46, 5.879], [6.519, 4.819, 10.777], [0.301, 0.296, 5.17], [6.489, 0.9, 0.041], [4.609, 7.871, 2.733], [9.938, 2.201, 5.581], [2.839, 6.337, 1.591], [10.578, 8.9, 3.658], [9.852, 0.763, 3.379], [9.098, 5.812, 1.754], [0.472, 2.435, 3.792], [5.789, 5.203, 6.49], [11.192, 2.075, 9.762], [8.329, 6.6, 5.321], [5.534, 7.531, 5.205], [2.279, 2.955, 2.022], [9.433, 4.08, 10.375], [9.221, 8.302, 7.72], [6.899, 3.756, 4.581], [4.136, 5.418, 10.182], [10.945, 5.245, 8.77], [4.434, 9.671, 7.354], [7.529, 1.668, 3.426], [2.079, 0.706, 9.546], [8.431, 10.682, 11.088], [2.094, 4.018, 11.116], [7.777, 8.471, 9.812], [4.346, 7.182, 7.521], [4.602, 1.375, 8.229], [3.514, 1.747, 0.079], [4.166, 10.742, 10.612], [8.753, 1.182, 1.256], [2.101, 10.424, 6.542], [5.246, 6.432, 0.812], [0.273, 7.942, 8.394], [8.559, 6.042, 9.025], [5.028, 8.572, 9.521]], "P": [[4.125, 8.49, 8.29], [4.217, 1.707, 6.867], [8.465, 0.572, 2.716], [5.203, 5.092, 11.316], [9.664, 6.019, 5.443], [7.925, 0.739, 11.352], [0.119, 8.785, 2.541], [9.841, 5.451, 9.714], [7.446, 3.246, 3.201], [3.993, 7.213, 1.449]], "Si": [[0.652, 10.151, 0.111], [2.961, 0.38, 10.881], [3.09, 3.175, 0.662], [9.686, 2.64, 9.615], [9.918, 4.862, 2.741], [2.563, 4.996, 9.936], [4.833, 9.353, 10.996], [3.614, 10.369, 6.071], [10.244, 3.277, 6.748], [1.382, 7.873, 9.522], [2.877, 5.308, 4.719], [4.231, 7.96, 4.319], [1.975, 3.708, 7.138], [9.741, 7.055, 0.944], [1.091, 3.606, 2.881], [8.101, 7.546, 8.558], [7.802, 9.184, 11.252], [0.468, 0.658, 9.355], [5.751, 6.799, 6.617], [10.7, 8.162, 7.145], [5.519, 4.075, 5.368], [10.839, 1.439, 4.481], [0.543, 10.85, 6.489]]}}, "structure_relaxed_by_dft": {"cubic_cell_side_angstrom": 11.41, "positions_angstrom": {"O": [[0.428, 3.306, 6.956], [1.074, 8.737, 10.8], [10.37, 5.632, 4.092], [6.721, 3.648, 2.008], [3.048, 6.911, 4.675], [8.955, 3.643, 3.24], [4.471, 4.042, 0.796], [6.256, 9.332, 0.281], [10.774, 6.883, 6.121], [2.429, 4.93, 6.224], [3.87, 9.482, 4.78], [2.782, 2.333, 6.676], [1.609, 8.796, 2.684], [4.292, 4.562, 4.407], [11.145, 9.905, 1.403], [11.263, 10.957, 10.363], [9.39, 2.824, 8.049], [1.971, 11.022, 0.483], [3.808, 8.427, 0.458], [5.165, 2.678, 6.105], [10.159, 6.462, 10.865], [6.814, 7.389, 7.616], [11.091, 9.526, 6.426], [11.236, 4.238, 2.048], [1.794, 6.38, 9.894], [2.674, 8.568, 8.736], [9.648, 4.69, 6.253], [11.122, 7.467, 1.656], [2.431, 4.107, 8.606], [7.876, 10.668, 2.7], [0.157, 0.31, 7.816], [1.706, 4.792, 3.764], [8.687, 8.258, 0.784], [8.643, 1.582, 10.257], [4.211, 0.461, 5.907], [6.52, 4.845, 10.79], [0.32, 0.307, 5.173], [6.496, 0.919, 0.062], [4.58, 7.861, 2.731], [9.925, 2.183, 5.591], [2.818, 6.335, 1.573], [10.602, 8.901, 3.675], [9.862, 0.769, 3.375], [9.09, 5.817, 1.743], [0.457, 2.469, 3.816], [5.789, 5.196, 6.474], [11.187, 2.082, 9.772], [8.33, 6.584, 5.333], [5.522, 7.531, 5.197], [2.277, 2.952, 2.032], [9.431, 4.094, 10.384], [9.215, 8.297, 7.695], [6.876, 3.744, 4.547], [4.137, 5.413, 10.186], [10.948, 5.245, 8.78], [4.432, 9.657, 7.365], [7.548, 1.663, 3.417], [2.08, 0.714, 9.55], [8.425, 10.694, 11.081], [2.1, 4.0, 11.115], [7.781, 8.492, 9.794], [4.34, 7.169, 7.514], [4.601, 1.417, 8.244], [3.524, 1.734, 0.099], [4.171, 10.73, 10.579], [8.769, 1.18, 1.254], [2.107, 10.435, 6.568], [5.226, 6.434, 0.82], [0.26, 7.928, 8.389], [8.568, 6.054, 9.034], [5.014, 8.537, 9.521]], "P": [[4.116, 8.47, 8.287], [4.216, 1.716, 6.877], [8.483, 0.57, 2.71], [5.2, 5.099, 11.32], [9.669, 6.016, 5.434], [7.928, 0.749, 11.355], [0.135, 8.782, 2.558], [9.846, 5.46, 9.719], [7.447, 3.236, 3.183], [3.968, 7.212, 1.443]], "Si": [[0.662, 10.138, 0.117], [2.977, 0.377, 10.873], [3.097, 3.167, 0.672], [9.68, 2.652, 9.624], [9.911, 4.865, 2.728], [2.563, 4.984, 9.936], [4.83, 9.341, 10.985], [3.617, 10.372, 6.086], [10.237, 3.269, 6.75], [1.373, 7.859, 9.513], [2.86, 5.313, 4.717], [4.212, 7.966, 4.318], [1.968, 3.696, 7.14], [9.749, 7.063, 0.946], [1.084, 3.616, 2.878], [8.098, 7.551, 8.548], [7.803, 9.19, 11.242], [0.468, 0.664, 9.363], [5.751, 6.793, 6.606], [10.699, 8.162, 7.131], [5.507, 4.07, 5.352], [10.841, 1.441, 4.488], [0.548, 10.857, 6.496]]}}, "run_times": ["melt and quench on the learned potential PET-MAD-S 1.6 (with VASP's single points, to correct its pressure), 6 runs (97 to 104 atoms): 3,441 to 8,738 s each on 4 vCPUs (AMD EPYC, Intel Xeon).", "r²SCAN+rVV10 relaxation in VASP, 6 runs (97 to 104 atoms): 290 to 1,671 s each on 16 vCPUs (AMD EPYC).", "r²SCAN response to a field in VASP, 4 runs (97 to 104 atoms): 707 to 1,726 s each on 16 vCPUs (AMD EPYC, Intel Xeon).", "r²SCAN+rVV10 force constants in VASP, 4 runs (97 to 104 atoms): 410 to 688 s each on 16 vCPUs (AMD EPYC, Intel Xeon).", "r²SCAN+rVV10 elastic constants in VASP, 5 runs (97 to 104 atoms): 600 to 1,339 s each on 16 vCPUs (AMD EPYC, Intel Xeon).", "HSE06 levels in VASP, 4 runs (97 to 104 atoms): 112 to 207 s each on 16 vCPUs (AMD EPYC, Intel Xeon).", "r²SCAN optical spectrum in VASP, 4 runs (97 to 104 atoms): 394 to 848 s each on 16 vCPUs (AMD EPYC, Intel Xeon).", "r²SCAN response to a field in VASP (again, by damped steps, as the Born charges had missed their sum rule) (104 atoms): 2,429 s on 16 vCPUs (AMD EPYC).", "r²SCAN+rVV10 elastic constants in VASP, with no result: 1,233 s on 16 vCPUs (AMD EPYC)."]}